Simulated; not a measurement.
{"formula": "NaBaP3O9", "space_group": "P2_12_12_1", "property": "a calculation that gave no result", "of": "a U for most anions' p and metals' d shells, and the gap", "method": {"name": "ACBN0, starting from the crystal as relaxed in r²SCAN", "program": "Octopus 16.4", "in_general": "ACBN0 gives most anions' p shells and most metals' filled or filling d shells a U, from their Hartree–Fock energy, self-consistently in PBEsol without spin–orbit coupling. Its orbitals aren't orthogonalised, which can change gaps by 1 eV. A magnet starts from its ground state's order, and its orbitals' states aren't searched. On 67 crystals, four magnetic, our tests missed measured gaps by 0.5 eV on average, and by up to 2.4. Our own scripts read the gaps from them."}, "notes": ["Its times may leave out other runs that it had begun."], "structure": {"cell": {"a": 5.773, "b": 11.09, "c": 12.32}, "sites": [["Na", "4a", 0.102, 0.0245, 0.3647], ["Ba", "4a", 0.0965, 0.3925, 0.4176], ["P", "4a", 0.09, 0.2996, 0.6854], ["P", "4a", 0.1022, 0.6512, 0.6438], ["P", "4a", 0.115, 0.9121, 0.6292], ["O", "4a", 0.0106, 0.0611, 0.9275], ["O", "4a", 0.0218, 0.999, 0.5481], ["O", "4a", 0.0846, 0.1805, 0.7593], ["O", "4a", 0.0816, 0.4028, 0.7766], ["O", "4a", 0.1062, 0.7785, 0.58], ["O", "4a", 0.1224, 0.8038, 0.8846], ["O", "4a", 0.1576, 0.062, 0.1807], ["O", "4a", 0.169, 0.3741, 0.1943], ["O", "4a", 0.1845, 0.6931, 0.1271]], "relaxed_in": "r²SCAN", "starting_structure": "a measured one from the Crystallography Open Database"}, "notes_on_the_results": {"notes": ["The calculation was stopped at our limit on time or memory, which doesn't show that ACBN0 fails here."]}, "run_times": {"this_calculation": ["Octopus, PBEsol ACBN0 self-consistent DFT+U ground state, unfinished (56 atoms, 16 k-points, 34×66×74 real-space grid): 6.2 min on 32 vCPUs (Intel Xeon)."]}}